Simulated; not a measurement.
{"formula": "MoMnNi14", "space_group": "P4/mmm", "property": "magnetic ground state among collinear orders", "method": {"name": "r²SCAN", "program": "dft", "known_error": "On metals of V to Ni other than oxides and halides in our tests, it told rightly whether a magnet has a net moment or is an antiferromagnet in 82 of 96, made strong magnets' net moments 14% too large on average, and gave moments to 13 of 22 that have no magnetic order. Its competing phases and elements may have used any of our builds. Put on one zero, their energies agreed within 0.13 meV per atom in nine of ten, but about one magnetic run in fifty ended in another state."}, "notes": ["The moments are spins alone, and a site's is that within a sphere whose radius is about 0.4 of its atom's shortest bond.", "A label such as Ni1 counts that element's sites, in the structure's order.", "Moments that are too large can reverse the polarisation's sign, as they do in iron.", "In our tests r²SCAN made most magnetic metals' net moments too large, a few by over half. A weak moment can be several times too large, and even a large one may not be real."], "caution": "Some of these results are doubtful; see the notes after them.", "values": {"magnetic_order": "ferromagnetic", "kind_of_order_is_decided_in_this_method": true, "net_moment_μB_per_formula_unit": 11.5, "magnetisation_T": 0.76, "site_moments_μB": {"Mn": 3.67, "Ni1": 0.95, "Ni2": 0.74, "Ni3": 0.75, "Ni4": 0.35, "Ni5": 0.58}, "spin_polarisation_at_fermi_level_percent": -66, "list_of_orders": [{"order": "parallel spins", "energy_meV_per_magnetic_atom": 0}, {"order": "spins opposed in 1/4 of the Mn–Mn pairs at 4.99 Å and 1/3 at 7.06 Å", "energy_meV_per_magnetic_atom": 13.3}, {"order": "parallel spins on Mn with Ni1, Ni2, Ni3 and Ni5 opposed", "energy_meV_per_magnetic_atom": 25}, {"order": "spins opposed in half of the Mn–Mn pairs at 4.99 Å and 2/3 at 7.06 Å", "energy_meV_per_magnetic_atom": 32}, {"order": "spins opposed in all of the Mn–Mn pairs at 4.99 Å and none at 7.06 Å", "energy_meV_per_magnetic_atom": 49}]}, "structure": {"cell": {"a": 4.99, "c": 7.054}, "sites": [["Mo", "1a", 0, 0, 0], ["Mn", "1c", 0.5, 0.5, 0], ["Ni", "1b", 0, 0, 0.5], ["Ni", "1d", 0.5, 0.5, 0.5], ["Ni", "2e", 0, 0.5, 0.5], ["Ni", "2f", 0, 0.5, 0], ["Ni", "8r", 0.2497, 0.2497, 0.2562]], "relaxed_in": "r²SCAN", "starting_structure": "a calculated one from the Alexandria database"}, "ground_state": {"method": "r²SCAN", "program": "dft", "energy_above_hull_meV_per_atom": 41}, "notes_on_the_results": {"notes": ["By their coarse meshes of k-points, the list's energies can be several meV off.", "The polarisation is averaged over about 0.1 eV, and is negative since it favours the minority spin.", "This is the lowest state found from eight collinear starts. The list's distances and energies, per magnetic atom, are from rougher runs with fewer k-points, on the structure relaxed from parallel spins. With the two compared states relaxed and with the full k-points, the best other state of short period (spins opposed in half of the pairs at 4.99 Å and 2/3 at 7.06 Å) lies 31 meV per magnetic atom higher. An order that turns over less often, as with two layers up and two down, or unevenly, as with one spin in four, lies closer to parallel spins, at +12.8 meV per magnetic atom with the full k-points, but isn't counted as the best other state. The list leaves out further states, from +38 up. The atoms that count as magnetic here are all of the Mn and 6/7 of the Ni."]}}